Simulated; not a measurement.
{"formula": "C12H16Br2O2", "space_group": "P-1", "property": "relaxed structure and formation energy", "method": {"name": "r²SCAN+rVV10", "program": "dft", "known_error": "On molecular and organic crystals with hydrogen in our tests, none with a Hubbard U, it put 14 formation energies 0.1 eV per atom below their measured enthalpies, and made volumes 5% too small, on average. Its competing phases and elements may have used any of our builds. Put on one zero, their energies agreed within 0.13 meV per atom in nine of ten, but about one magnetic run in fifty ended in another state."}, "notes": ["The hull is built from a list of measured and predicted phases of these elements, in the same method. Most of those were relaxed by a learned potential and then loosely by DFT, which in a few left the potential's cell as it was.", "The formation energy leaves out zero-point energy, which matters with so much hydrogen.", "The cohesive energy is relative to free atoms, and not to free molecules.", "An organic compound can lie far above the hull and still keep, since its bonds change only over high barriers.", "The groups are judged by their atoms' distances, and leave out bonds to metals.", "A label such as C1 counts that element's sites, in the structure's order.", "The formation energy is relative to graphite, H₂ molecules, O₂ molecules and solid Br₂.", "Our list of phases has no other structure of this formula, so none was compared.", "In a crystal of molecules, the gap in r²SCAN+rVV10 was typically 35 to 45% narrower than by G₀W₀ in our tests."], "values": {"formation_energy_eV_per_atom": -0.194, "energy_above_hull_meV_per_atom": 165, "cohesive_energy_eV_per_atom": 4.52, "band_gap_eV": 3.52, "gap_is_direct": false, "least_direct_gap_eV": 3.56, "density_g_per_cm3": 1.89, "volume_Å3_per_atom": 9.65, "magnetic_order": "none", "covalent_groups_of_non_metals_per_formula_unit": {"C12H16Br2O2": 1}, "dimensions_of_bonding": 0, "is_polar": false, "nearest_neighbours_Å": {"H–O": 0.97, "C–H": 1.08, "C–O": 1.35, "C–C": 1.38, "C–Br": 1.89}, "neighbours": {"C1, C2, C3 and C4": "2 H at 1.09 to 1.10 Å (106 to 107° apart) and 2 C at 1.51 to 1.52 Å (C–C–C 112 to 114°)", "C5": "2 H at 1.10 Å (109° apart), 1 O at 1.44 Å and 1 C at 1.51 Å (O–C–C 108°)", "C6": "3 H (1 at 1.09 and 2 at 1.10 Å) and 1 C at 1.52 Å", "C7 and C9": "1 O at 1.35 Å and 2 C at 1.38 to 1.41 Å", "C8 and C11": "1 H at 1.08 Å and 2 C at 1.38 to 1.40 Å (C–C–C 120°)", "C10 and C12": "2 C at 1.39 to 1.40 Å (120° apart) and 1 Br at 1.89 Å", "H1, H2, H3, H4, H5, H6, H7, H8, H9, H10, H11, H12, H13, H14 and H16": "1 C at 1.08 to 1.10 Å", "H15": "1 O at 0.97 Å, facing 1 O at 2.12 Å (O–H···O 112°)", "O1": "2 C at 1.35 and 1.44 Å (118° apart)", "O2": "1 H at 0.97 Å and 1 C at 1.35 Å", "Br1 and Br2": "1 C at 1.89 Å"}, "lowest_mixture_of_other_formulas": [{"formula": "CH4", "space_group": "I-43m", "share_of_atoms": 0.391, "formation_energy_eV_per_atom": -0.258, "structure_is_from": "the Materials Project"}, {"formula": "(H3O)Br", "space_group": "R3m", "share_of_atoms": 0.312, "formation_energy_eV_per_atom": -0.827, "structure_is_from": "the Materials Project"}, {"formula": "C", "share_of_atoms": 0.297}], "energy_above_that_mixture_meV_per_atom": 165}, "structure": {"cell": {"a": 8.528, "b": 8.91, "c": 9.981, "alpha": 66.12, "beta": 77.8, "gamma": 62.99}, "sites": [["C", "2i", 0.0045, 0.2715, 0.0537], ["C", "2i", 0.0511, 0.7502, 0.0702], ["C", "2i", 0.0789, 0.0927, 0.1796], ["C", "2i", 0.1249, 0.5754, 0.1997], ["C", "2i", 0.131, 0.113, 0.3042], ["C", "2i", 0.1835, 0.601, 0.32], ["C", "2i", 0.2668, 0.923, 0.5345], ["C", "2i", 0.2754, 0.0623, 0.5579], ["C", "2i", 0.3365, 0.7468, 0.6375], ["C", "2i", 0.3489, 0.0276, 0.6853], ["C", "2i", 0.4055, 0.7139, 0.7649], ["C", "2i", 0.4106, 0.855, 0.7895], ["H", "2i", 0.0183, 0.9654, 0.7799], ["H", "2i", 0.0247, 0.521, 0.2443], ["H", "2i", 0.0189, 0.2063, 0.3491], ["H", "2i", 0.0622, 0.1502, 0.8919], ["H", "2i", 0.0719, 0.6957, 0.3635], ["H", "2i", 0.1088, 0.6307, 0.9064], ["H", "2i", 0.1032, 0.3278, 0.0119], ["H", "2i", 0.1498, 0.8064, 0.0278], ["H", "2i", 0.1949, -0.0028, 0.1402], ["H", "2i", 0.2361, 0.4752, 0.1609], ["H", "2i", 0.2351, 0.1621, 0.2688], ["H", "2i", 0.2406, 0.4743, 0.4109], ["H", "2i", 0.2267, 0.1977, 0.4782], ["H", "2i", 0.2829, 0.6563, 0.2769], ["H", "2i", 0.2922, 0.6545, 0.5151], ["H", "2i", 0.4547, 0.5782, 0.8447], ["O", "2i", 0.1962, 0.9387, 0.4181], ["O", "2i", 0.3333, 0.6092, 0.6133], ["Br", "2i", 0.363, 0.2231, 0.706], ["Br", "2i", 0.5028, 0.8042, 0.9672]], "relaxed_in": "r²SCAN+rVV10", "before_relaxation": {"source": "a measured one from the Crystallography Open Database", "space_group": "P-1", "cell": {"a": 8.863, "b": 9.14, "c": 10.148, "alpha": 65.7, "beta": 79.43, "gamma": 64.03}, "sites": [["C", "2i", 0.0112, 0.2668, 0.0546], ["C", "2i", 0.048, 0.748, 0.0704], ["C", "2i", 0.0822, 0.0918, 0.1799], ["C", "2i", 0.1163, 0.5799, 0.1953], ["C", "2i", 0.1361, 0.1096, 0.3043], ["C", "2i", 0.1748, 0.596, 0.3187], ["C", "2i", 0.2697, 0.9234, 0.5355], ["C", "2i", 0.2807, 0.0571, 0.5567], ["C", "2i", 0.3338, 0.7532, 0.6392], ["C", "2i", 0.3536, 0.0181, 0.6859], ["C", "2i", 0.399, 0.719, 0.7652], ["C", "2i", 0.408, 0.8531, 0.7883], ["H", "2i", 0.0022, 0.9564, 0.7859], ["H", "2i", 0.0305, 0.5338, 0.2314], ["H", "2i", 0.0411, 0.1895, 0.34], ["H", "2i", 0.0457, 0.1682, 0.8965], ["H", "2i", 0.0797, 0.6652, 0.3613], ["H", "2i", 0.0826, 0.651, 0.9108], ["H", "2i", 0.0966, 0.3135, 0.0192], ["H", "2i", 0.1339, 0.794, 0.0346], ["H", "2i", 0.178, 0.0104, 0.1462], ["H", "2i", 0.2102, 0.496, 0.1624], ["H", "2i", 0.2221, 0.1556, 0.2722], ["H", "2i", 0.2295, 0.4812, 0.3905], ["H", "2i", 0.241, 0.1707, 0.4876], ["H", "2i", 0.252, 0.6517, 0.2822], ["H", "2i", 0.2754, 0.6662, 0.5412], ["H", "2i", 0.4372, 0.6059, 0.8352], ["O", "2i", 0.2001, 0.9391, 0.4159], ["O", "2i", 0.3258, 0.6149, 0.6185], ["Br", "2i", 0.3667, 0.2119, 0.7054], ["Br", "2i", 0.4985, 0.8026, 0.9662]]}}, "measured": ["Measured at 295 K: a = 8.863 Å, b = 9.140 Å, c = 10.148 Å, α = 65.70°, β = 79.43° and γ = 64.03° (Cukiernik et al., Acta Crystallographica C, 2009; COD 2017090). The relaxed volume is 8.3% smaller. In the measured cell, the relaxed fractional coordinates put every atom but H within 0.11 Å of its measured place, and every H within 0.32 Å. A measured place of H is often rough, above all where it was found with X-rays, which hardly see H and put it too near the atom that it is bonded to."], "notes_on_the_results": {"notes": ["DFT reaches this structure both by itself and after a learned potential has taken the relaxation's first steps. No distortion of lower symmetry was looked for, except any that an order of spins or orbitals brings, so the crystal may be unstable against one.", "Its volume ends 8% smaller than in the measured structure from which it began. The calculation leaves out thermal and zero-point expansion.", "The strongest bonds, judged by their lengths, form separate C₁₂H₁₆O₂Br₂ groups, and the shortest contact between those is H–H at 2.33 Å. Between atoms other than H it is O–Br at 3.08 Å.", "No moments survive from a start with parallel spins.", "The band gap is indirect, from Γ to the zone-boundary point k = (0.5, 0, 0). The least direct gap lies at a point near k = (−0.26, 0.03, 0.06). Here k is in the reciprocal axes of the conventional cell."]}, "run_times": {"relaxation_and_ground_state": ["The learned potential PET-MAD, first guess at the structure, which DFT may not use (64 atoms): 35 s on 4 vCPUs (AMD EPYC).", "r²SCAN+rVV10 single point, 2 runs (64 atoms, 18 k-points, spin-polarised): 11 to 19 s each on 16 vCPUs.", "r²SCAN+rVV10 relaxation, 4 runs (64 atoms): from 9 s (18 k-points, 2 steps) to 33 s (80 k-points, 2 steps) on 16 vCPUs (Intel Xeon), summing to 89 s.", "r²SCAN+rVV10 single point with band energies, 3 runs (64 atoms, 18 k-points): from 19 s (bands at 15 k-points) to 57 s (bands at 97 k-points) on 16 vCPUs (Intel Xeon), summing to 1.7 min.", "Together these used 61 vCPU-minutes."]}}